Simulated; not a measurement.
{"formula": "Co8Pd", "space_group": "I4/mmm", "property": "electric field gradients and quadrupole couplings", "method": {"name": "r²SCAN", "program": "our DFT code", "known_error": "In our tests on 74 crystals, none a known magnet or with a U, 83 quadrupole couplings lay typically 10% from the measured ones, but small ones can be far off, and in four salts with nearly degenerate d orbitals Fe's Mössbauer splittings were mostly 1.6 to 3 times too large."}, "notes": ["The gradients are for atoms at rest. Vzz is the tensor's principal value of largest size. A coupling is the size of eQVzz/h, for the isotope's tabulated quadrupole moment Q (Stone, IAEA, INDC(NDS)-0833, 2021). A site's number counts its element's sites in the structure's order.", "The gradient at Pd is what is left of large parts that cancel. In our repeats of gradients over 0.3 × 10²¹ V/m² that passed our other checks, our DFT code's and VASP's sizes differed by over a quarter at 3 of 36 sites of Pd and 12 of 55 of Pt.", "The gradients are those of the magnetic state, whose order, uneven filling of the orbitals or slight distortion can give a site a gradient or an asymmetry that the structure's symmetry forbids. Where it makes a site's atoms differ, the largest is given. An NQR line leaves out the hyperfine field of that order, which would split it.", "The remaining notes are on the crystal's structure and ground state.", "r²SCAN puts the magnetic metals Cr, Fe and Co too low in energy beside many of their compounds, so one that has been made can seem unstable, most of all where that element is among its competing phases.", "r²SCAN can give a metal moments that are too large, or that the real one lacks, and can choose the wrong order."], "caution": "Some of these results are doubtful; see the notes after them.", "structure": {"cell": {"a": 7.598, "c": 3.545}, "sites": [["Co", "8h", 0.3275, 0.3275, 0], ["Co", "8i", 0.3382, 0, 0], ["Pd", "2a", 0, 0, 0]], "relaxed_in": "r²SCAN", "starting_structure": "a calculated one from the Alexandria database"}, "values": {"sites": {"Co1": {"Vzz_1e21_V_per_m2": -0.66, "asymmetry": 0.44, "Vzz_axis": "along c", "isotope": "59Co", "quadrupole_coupling_size_MHz": 6.73, "highest_NQR_line_MHz": 1.41}, "Co2": {"Vzz_1e21_V_per_m2": 0.08, "asymmetry": 0.28, "Vzz_axis": "at right angles to c (along its bonds to Co and Pd)", "isotope": "59Co", "quadrupole_coupling_size_MHz": 0.784, "highest_NQR_line_MHz": 0.167}, "Pd": {"Vzz_1e21_V_per_m2": 1.6, "asymmetry": 0.0, "isotope": "105Pd", "quadrupole_coupling_size_MHz": 25.5, "highest_NQR_line_MHz": 7.66}}}, "ground_state": {"method": "r²SCAN", "program": "our DFT code", "energy_above_hull_meV_per_atom": 42, "magnetic_order": "ferromagnetic"}, "notes_on_the_results": {"notes": ["At Co2, a coarser mesh of k-points changes the gradient by 8%.", "By Löwdin's projections, Co1's d orbitals hold 7.74 electrons, and dxy + dx²−y² − (dxz + dyz)/2 − dz² is 0.00, with z along the axis of Vzz; Co2's d orbitals hold 7.74 electrons, and dxy + dx²−y² − (dxz + dyz)/2 − dz² is +0.02, with z along the axis of Vzz. These counts move charge from anions to cations, so they compare only between sites with like neighbours, and to about 0.03 electron. A positive imbalance makes Vzz more positive, but uneven p orbitals, which aren't counted, often outweigh it.", "At Pd, a coarser mesh of k-points may change the gradient by up to a quarter, or by 0.04 × 10²¹ V/m² where it is small."]}, "run_times": {"this_property": ["Our DFT code, r²SCAN single point with electric field gradients, 2 runs (9 atoms, spin-polarised): 61 s (2,187 k-points) and 81 s (3,993 k-points) on 16 vCPUs (AMD EPYC).", "Our DFT code, r²SCAN single point (9 atoms, 1,029 k-points, spin-polarised): 3.4 min on 4 vCPUs (AMD EPYC).", "Together these used 52 vCPU-minutes."]}}